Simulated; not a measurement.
{"series": "Ions by the loss of SMe2 from Ga(SMe2)X3, in the gas", "what_changes": "the ligand X", "about": "These values are gathered from the members' own records, and the series may have further members that aren't given here. A pair of members is compared in the methods that have both. The methods disagree on it if two put it in opposite orders, each by more than any stated margin, and it's otherwise too close to tell if one is within that margin. Signs are counted likewise. A percentage is null where the mean size is within the margin. Agreement between methods doesn't show that they're right.", "quantities": [{"quantity": "the threshold at 0 K of dissociative ionisation, in eV", "methods_and_checks": ["A threshold is the least energy that an electron has to bring for the parts at rest, with no barrier or resonance calculated, and a negative one means that the step gives out energy. Single points in PySCF, in a triple-zeta basis with diffuse functions (quadruple zeta for CCSD(T)), on ωB97X-D3(BJ) structures, with a shared spin–orbit shift and, unless the value is vertical, zero-point energy. A member may never have been made. Each ion has the lowest form that any start reached. Other isomers weren't searched for, and may lie lower. The check that follows covers only the members that are marked as within it. On 16 measured thresholds of dissociative ionisation (of halomethanes, three hydrides and three carbonyls), ωB97M-V is off by a mean of 0.25 eV (2.1%), which passes the limit of 3% that was set beforehand, as do its trends."], "members": [{"member": "e⁻ + GaH3(SMe2) → GaH3⁺ (as loosely held pieces) + Me2S + 2 e⁻ (X = H)", "note": "GaH3⁺ has 1 stretched or broken Ga–H bond (2.17 Å). Without the long bond, its pieces are GaH2 (Hirshfeld charge +0.82) and H (Hirshfeld charge +0.18). So this value isn't comparable with an intact ion's.", "ωB97M-V": 10.96, "PBE0-D3(BJ)": 10.88, "r²SCAN-D4": 10.99, "B2GP-PLYP-D3(BJ)": 10.9, "CCSD(T)": 11.02}, {"member": "e⁻ + GaMe3(SMe2) → GaMe3⁺ + Me2S + 2 e⁻ (X = Me)", "ωB97M-V": 9.11, "PBE0-D3(BJ)": 9.03, "r²SCAN-D4": 8.95, "B2GP-PLYP-D3(BJ)": 9.13, "CCSD(T)": 9.25}, {"member": "e⁻ + GaF3(SMe2) → GaF3⁺ + Me2S + 2 e⁻ (X = F)", "note": "ωB97M-V is 0.37 eV from CCSD(T) for this value, so the main value is unsure.", "ωB97M-V": 15.14, "PBE0-D3(BJ)": 15.02, "r²SCAN-D4": 14.9, "B2GP-PLYP-D3(BJ)": 15.43, "CCSD(T)": 15.51}, {"member": "e⁻ + GaBr3(SMe2) → GaBr3⁺ + Me2S + 2 e⁻ (X = Br)", "ωB97M-V": 11.48, "PBE0-D3(BJ)": 11.38, "r²SCAN-D4": 11.34, "B2GP-PLYP-D3(BJ)": 11.54, "CCSD(T)": 11.58}], "agreement": {"margin": 0.05, "all methods": {"on_each_member's_sign": {"agree": 4, "disagree": 0}, "on_each_pair's_order": {"agree": 6, "disagree": 0}}, "PBE0-D3(BJ) against ωB97M-V": {"on_each_member's_sign": {"agree": 4, "disagree": 0}, "on_each_pair's_order": {"agree": 6, "disagree": 0}, "mean_difference": -0.095, "mean_absolute_difference_as_percent_of_the_mean_size": 0.8, "mean_absolute_difference_in_changes_between_members_as_percent_of_their_mean_size": 0.8}, "r²SCAN-D4 against ωB97M-V": {"on_each_member's_sign": {"agree": 4, "disagree": 0}, "on_each_pair's_order": {"agree": 6, "disagree": 0}, "mean_difference": -0.128, "mean_absolute_difference_as_percent_of_the_mean_size": 1.2, "mean_absolute_difference_in_changes_between_members_as_percent_of_their_mean_size": 4.5}, "B2GP-PLYP-D3(BJ) against ωB97M-V": {"on_each_member's_sign": {"agree": 4, "disagree": 0}, "on_each_pair's_order": {"agree": 6, "disagree": 0}, "mean_difference": 0.0775, "mean_absolute_difference_as_percent_of_the_mean_size": 0.9, "mean_absolute_difference_in_changes_between_members_as_percent_of_their_mean_size": 5.9}, "CCSD(T) against ωB97M-V": {"on_each_member's_sign": {"agree": 4, "disagree": 0}, "on_each_pair's_order": {"agree": 6, "disagree": 0}, "mean_difference": 0.167, "mean_absolute_difference_as_percent_of_the_mean_size": 1.4, "mean_absolute_difference_in_changes_between_members_as_percent_of_their_mean_size": 5.2}}}, {"quantity": "the threshold at 0 K of dissociative attachment, with the electron on what remains, in eV", "methods_and_checks": ["A threshold is the least energy that an electron has to bring for the parts at rest, with no barrier or resonance calculated, and a negative one means that the step gives out energy. Single points in PySCF, in a triple-zeta basis with diffuse functions (quadruple zeta for CCSD(T)), on ωB97X-D3(BJ) structures, with a shared spin–orbit shift and, unless the value is vertical, zero-point energy. A member may never have been made. Each ion has the lowest form that any start reached. Other isomers weren't searched for, and may lie lower. Thresholds of attachment aren't checked against measurements."], "members": [{"member": "e⁻ + GaH3(SMe2) → GaH3⁻ + Me2S (X = H)", "ωB97M-V": 0.46, "PBE0-D3(BJ)": 0.43, "r²SCAN-D4": 0.38, "B2GP-PLYP-D3(BJ)": 0.55, "CCSD(T)": 0.44}, {"member": "e⁻ + GaMe3(SMe2) → GaMe3⁻ + Me2S (X = Me)", "ωB97M-V": 0.74, "PBE0-D3(BJ)": 0.71, "r²SCAN-D4": 0.64, "B2GP-PLYP-D3(BJ)": 0.8, "CCSD(T)": 0.69}, {"member": "e⁻ + GaF3(SMe2) → GaF3⁻ + Me2S (X = F)", "ωB97M-V": -0.53, "PBE0-D3(BJ)": -0.51, "r²SCAN-D4": -0.52, "B2GP-PLYP-D3(BJ)": -0.43, "CCSD(T)": -0.45}, {"member": "e⁻ + GaBr3(SMe2) → GaBr3⁻ + Me2S (X = Br)", "ωB97M-V": -0.94, "PBE0-D3(BJ)": -0.89, "r²SCAN-D4": -0.98, "B2GP-PLYP-D3(BJ)": -0.79, "CCSD(T)": -0.87}], "agreement": {"margin": 0.05, "all methods": {"on_each_member's_sign": {"agree": 4, "disagree": 0}, "on_each_pair's_order": {"agree": 6, "disagree": 0}}, "PBE0-D3(BJ) against ωB97M-V": {"on_each_member's_sign": {"agree": 4, "disagree": 0}, "on_each_pair's_order": {"agree": 6, "disagree": 0}, "mean_difference": 0.0025, "mean_absolute_difference_as_percent_of_the_mean_size": 4.9, "mean_absolute_difference_in_changes_between_members_as_percent_of_their_mean_size": 4.8}, "r²SCAN-D4 against ωB97M-V": {"on_each_member's_sign": {"agree": 4, "disagree": 0}, "on_each_pair's_order": {"agree": 6, "disagree": 0}, "mean_difference": -0.0525, "mean_absolute_difference_as_percent_of_the_mean_size": 8.6, "mean_absolute_difference_in_changes_between_members_as_percent_of_their_mean_size": 6.1}, "B2GP-PLYP-D3(BJ) against ωB97M-V": {"on_each_member's_sign": {"agree": 4, "disagree": 0}, "on_each_pair's_order": {"agree": 6, "disagree": 0}, "mean_difference": 0.1, "mean_absolute_difference_as_percent_of_the_mean_size": 15.0, "mean_absolute_difference_in_changes_between_members_as_percent_of_their_mean_size": 4.6}, "CCSD(T) against ωB97M-V": {"on_each_member's_sign": {"agree": 4, "disagree": 0}, "on_each_pair's_order": {"agree": 6, "disagree": 0}, "mean_difference": 0.02, "mean_absolute_difference_as_percent_of_the_mean_size": 8.2, "mean_absolute_difference_in_changes_between_members_as_percent_of_their_mean_size": 8.0}}}]}